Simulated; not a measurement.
{"formula": "Ni5(SeO3)4Cl2", "space_group": "P-1", "property": "electric field gradients and quadrupole couplings", "method": {"name": "r²SCAN+U (U = 2.4 eV on Ni)", "program": "our DFT code", "known_error": "In our tests on 74 crystals, none a known magnet or with a U, 83 quadrupole couplings lay typically 10% from the measured ones, but small ones can be far off, and in four salts with nearly degenerate d orbitals Fe's Mössbauer splittings were mostly 1.6 to 3 times too large."}, "notes": ["The gradients are for atoms at rest. Vzz is the tensor's principal value of largest size. A coupling is the size of eQVzz/h, for the isotope's tabulated quadrupole moment Q (Stone, IAEA, INDC(NDS)-0833, 2021). A site's number counts its element's sites in the structure's order.", "The gradients are those of the magnetic state, whose order, uneven filling of the orbitals or slight distortion can give a site a gradient or an asymmetry that the structure's symmetry forbids. Where it makes a site's atoms differ, the largest is given. An NQR line leaves out the hyperfine field of that order, which would split it.", "The remaining notes are on the crystal's structure and ground state.", "In our tests on oxides of divalent Mn or Ni, the gap in r²SCAN with a U was mostly too narrow, by up to 1.8 eV.", "r²SCAN+U can choose the wrong magnetic order, or give one to a crystal that really has none."], "caution": "Some of these results are doubtful; see the notes after them.", "values": {"sites": {"Ni1": {"Vzz_1e21_V_per_m2": -1.92, "asymmetry": 0.66, "isotope": "61Ni", "quadrupole_coupling_size_MHz": 7.53, "highest_NQR_line_MHz": 4.03}, "Ni2": {"Vzz_1e21_V_per_m2": 2.1, "asymmetry": 0.42, "isotope": "61Ni", "quadrupole_coupling_size_MHz": 8.22, "highest_NQR_line_MHz": 4.23}, "Ni3": {"Vzz_1e21_V_per_m2": 2.08, "asymmetry": 0.73, "isotope": "61Ni", "quadrupole_coupling_size_MHz": 8.15, "highest_NQR_line_MHz": 4.42}, "Ni4": {"Vzz_1e21_V_per_m2": -4.13, "asymmetry": 0.35, "isotope": "61Ni", "quadrupole_coupling_size_MHz": 16.2, "highest_NQR_line_MHz": 8.24}, "Ni5": {"Vzz_1e21_V_per_m2": 3.84, "asymmetry": 0.72, "isotope": "61Ni", "quadrupole_coupling_size_MHz": 15.0, "highest_NQR_line_MHz": 8.15}, "Se1": {"Vzz_1e21_V_per_m2": -35.7, "asymmetry": 0.24}, "Se2": {"Vzz_1e21_V_per_m2": -37.2, "asymmetry": 0.18}, "Se3": {"Vzz_1e21_V_per_m2": -35.8, "asymmetry": 0.06}, "Se4": {"Vzz_1e21_V_per_m2": -35.0, "asymmetry": 0.07}, "Cl1": {"Vzz_1e21_V_per_m2": -9.52, "asymmetry": 0.74, "Vzz_axis": "at 82° to its shortest bond (to Ni)", "isotope": "35Cl", "quadrupole_coupling_size_MHz": 18.8, "highest_NQR_line_MHz": 10.2}, "Cl2": {"Vzz_1e21_V_per_m2": -10.8, "asymmetry": 0.96, "Vzz_axis": "at 86° to its shortest bond (to Ni)", "isotope": "35Cl", "quadrupole_coupling_size_MHz": 21.3, "highest_NQR_line_MHz": 12.2}, "O1": {"Vzz_1e21_V_per_m2": 12.0, "asymmetry": 0.12, "isotope": "17O", "quadrupole_coupling_size_MHz": 7.41, "highest_NQR_line_MHz": 2.22}, "O2": {"Vzz_1e21_V_per_m2": 14.1, "asymmetry": 0.61, "isotope": "17O", "quadrupole_coupling_size_MHz": 8.76, "highest_NQR_line_MHz": 2.47}, "O3": {"Vzz_1e21_V_per_m2": 13.7, "asymmetry": 0.47, "isotope": "17O", "quadrupole_coupling_size_MHz": 8.47, "highest_NQR_line_MHz": 2.44}, "O4": {"Vzz_1e21_V_per_m2": 13.6, "asymmetry": 0.32, "isotope": "17O", "quadrupole_coupling_size_MHz": 8.4, "highest_NQR_line_MHz": 2.47}, "O5": {"Vzz_1e21_V_per_m2": 13.6, "asymmetry": 0.66, "isotope": "17O", "quadrupole_coupling_size_MHz": 8.42, "highest_NQR_line_MHz": 2.36}, "O6": {"Vzz_1e21_V_per_m2": 13.0, "asymmetry": 0.37, "isotope": "17O", "quadrupole_coupling_size_MHz": 8.04, "highest_NQR_line_MHz": 2.35}, "O7": {"Vzz_1e21_V_per_m2": 13.9, "asymmetry": 0.33, "isotope": "17O", "quadrupole_coupling_size_MHz": 8.59, "highest_NQR_line_MHz": 2.52}, "O8": {"Vzz_1e21_V_per_m2": 14.1, "asymmetry": 0.52, "isotope": "17O", "quadrupole_coupling_size_MHz": 8.7, "highest_NQR_line_MHz": 2.49}, "O9": {"Vzz_1e21_V_per_m2": 13.7, "asymmetry": 0.47, "isotope": "17O", "quadrupole_coupling_size_MHz": 8.45, "highest_NQR_line_MHz": 2.44}, "O10": {"Vzz_1e21_V_per_m2": 13.6, "asymmetry": 0.29, "isotope": "17O", "quadrupole_coupling_size_MHz": 8.4, "highest_NQR_line_MHz": 2.48}, "O11": {"Vzz_1e21_V_per_m2": 14.7, "asymmetry": 0.19, "isotope": "17O", "quadrupole_coupling_size_MHz": 9.09, "highest_NQR_line_MHz": 2.71}, "O12": {"Vzz_1e21_V_per_m2": 14.2, "asymmetry": 0.31, "isotope": "17O", "quadrupole_coupling_size_MHz": 8.8, "highest_NQR_line_MHz": 2.59}}}, "structure": {"cell": {"a": 8.114, "b": 9.302, "c": 9.414, "alpha": 101.92, "beta": 105.82, "gamma": 91.64}, "sites": [["Ni", "2i", 0.0358, 0.3861, 0.3696], ["Ni", "2i", 0.0864, 0.0109, 0.6772], ["Ni", "2i", 0.2361, 0.3076, 0.0575], ["Ni", "2i", 0.2565, 0.3935, 0.6941], ["Ni", "2i", 0.4225, 0.7554, 0.7745], ["Se", "2i", 0.1567, 0.6064, 0.9308], ["Se", "2i", 0.1754, 0.7348, 0.4061], ["Se", "2i", 0.2844, 0.1841, 0.389], ["Se", "2i", 0.446, 0.1165, 0.8247], ["Cl", "2i", 0.0183, 0.1305, 0.8983], ["Cl", "2i", 0.4503, 0.514, 0.2211], ["O", "2i", 0.0117, 0.6141, 0.4276], ["O", "2i", 0.0642, 0.1643, 0.3225], ["O", "2i", 0.0598, 0.4084, 0.1564], ["O", "2i", 0.107, 0.9033, 0.4658], ["O", "2i", 0.1967, 0.4262, 0.8955], ["O", "2i", 0.2101, 0.6349, 0.7695], ["O", "2i", 0.2844, 0.3661, 0.4793], ["O", "2i", 0.2799, 0.1789, 0.7004], ["O", "2i", 0.3273, 0.9554, 0.8082], ["O", "2i", 0.334, 0.1954, 0.2263], ["O", "2i", 0.3441, 0.7235, 0.5485], ["O", "2i", 0.4462, 0.2237, 0.9946]], "relaxed_in": "r²SCAN+U (U = 2.4 eV on Ni)", "starting_structure": "a calculated one from the Materials Project"}, "ground_state": {"method": "r²SCAN+U", "program": "our DFT code", "energy_above_hull_meV_per_atom": 0, "magnetic_order": "ferrimagnetic", "kind_of_order_is_decided_in_this_method": false}, "notes_on_the_results": {"notes": ["By Löwdin's projections, Cl1's p orbital along the axis of Vzz holds 1.96 electrons, and the two across it 1.83 each on average; Cl2's p orbital along the axis of Vzz holds 1.97 electrons, and the two across it 1.84 each on average. These counts move charge from anions to cations, so they compare only between sites with like neighbours, and to about 0.03 electron. In our tests an imbalance of under 0.2 electron followed the gradient poorly.", "The gradient at Ni1, Ni2, Ni3, Ni4 and Ni5 is less sure than the known error says. In our repeats of gradients over 0.3 × 10²¹ V/m² that passed our other checks, our DFT code's and VASP's sizes differed by over a quarter at 17 of 48 sites of Ni and 12 of 44 of Ir, against 4% of all others.", "Where the asymmetry is near 1, Vzz's sign and axis say little.", "The remaining notes are on the crystal's structure and ground state.", "The magnetic order is undecided, since the lowest states are too close to rank with confidence.", "The gap depends on the order: in r²SCAN+U and on the same k-points, another state, with opposed spins and no net moment, has a gap that is 0.09 eV wider."]}, "run_times": {"this_property": ["Our DFT code, r²SCAN+U single point with electric field gradients (46 atoms, 60 k-points, spin-polarised): 4.0 min on 16 vCPUs (AMD EPYC).", "Our DFT code, r²SCAN+U single point (46 atoms, 60 k-points, spin-polarised): 4.3 min on 16 vCPUs (AMD EPYC).", "Together these used 2.2 vCPU-hours."]}}